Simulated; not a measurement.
{"formula": "KAgHgBr6", "space_group": "P1", "property": "relaxed structure and formation energy", "method": {"name": "r²SCAN+rVV10", "program": "dft"}, "notes": ["DFT took every step of the relaxation. No distortion of lower symmetry was looked for, except any that an order of spins or orbitals brings, so the crystal may be unstable against one.", "The values with spin–orbit coupling rest on a further run, with no atom moved. All the others leave it out.", "The hull is built from a list of measured and predicted phases of these elements, in the same method. Most of those were relaxed by a learned potential and then loosely by DFT, which in a few left the potential's cell as it was.", "In our tests the cohesive energies of 22 transition metals missed by 0.4 eV per atom on average, and a compound carries its elements' errors in proportion.", "A label such as Br1 counts that element's sites, in the structure's order.", "The formation energy is relative to bcc K, fcc Ag, solid Hg and solid Br₂.", "Our list of phases has no other structure of this formula, so none was compared.", "The gap of a halide in r²SCAN+rVV10 is typically 25 to 35% too narrow, by our tests."], "caution": "Some of these results are doubtful; see the notes after them.", "values": {"formation_energy_eV_per_atom": -0.687, "energy_above_hull_meV_per_atom": 57, "cohesive_energy_eV_per_atom": 2.21, "band_gap_eV": 1.8, "gap_is_direct": false, "least_direct_gap_eV": 1.89, "density_g_per_cm3": 4.92, "volume_Å3_per_atom": 31.02, "magnetic_order": "none", "formation_energy_with_spin_orbit_eV_per_atom": -0.684, "band_gap_with_spin_orbit_eV": 1.76, "least_direct_gap_with_spin_orbit_eV": 1.84, "dimensions_of_bonding": 3, "is_polar": true, "nearest_neighbours_Å": {"Br–Br": 2.47, "Hg–Br": 2.48, "Ag–Br": 2.57, "K–Br": 3.24}, "neighbours": {"K": "7 Br at 3.24 to 3.62 Å [2 more Br at 3.91 to 3.94 Å]", "Ag": "4 Br at 2.57 to 2.90 Å [AgBr₄, with angles of 75 to 151°]", "Hg": "5 Br (2 at 2.48 to 2.50 and 3 at 3.01 to 3.17 Å, the nearest two 172° apart) [1 more Br at 3.67 Å]", "Br1": "1 Br at 2.47 Å, 1 Ag at 2.87 Å (Br–Br–Ag 145°) and 1 K at 3.57 Å", "Br2": "1 Hg at 2.48 Å and 2 K at 3.24 and 3.53 Å", "Br3": "2 Br at 2.47 and 2.77 Å (178° apart)", "Br4": "1 Hg at 2.50 Å, 1 Ag at 2.90 Å (Hg–Br–Ag 97°) and 2 K at 3.26 and 3.62 Å", "Br5": "1 Ag at 2.60 Å, 1 Br at 2.77 Å (Ag–Br–Br 95°), 1 Hg at 3.17 Å and 1 K at 3.42 Å", "Br6": "1 Ag at 2.57 Å, 2 Hg at 3.01 and 3.14 Å and 1 K at 3.45 Å"}, "shortest_distances_of_other_pairs_Å": {"Ag–Hg": 3.84}, "lowest_mixture_of_other_formulas": [{"formula": "HgBr2", "space_group": "Cmc2_1", "share_of_atoms": 0.333, "formation_energy_eV_per_atom": -0.542, "structure_is_from": "the Materials Project"}, {"formula": "KBr3", "space_group": "Pnma", "share_of_atoms": 0.333, "formation_energy_eV_per_atom": -1.036, "structure_is_by_analogy": true}, {"formula": "Ag3Br4", "space_group": "C2/m", "share_of_atoms": 0.194, "formation_energy_eV_per_atom": -0.397, "structure_is_by_analogy": true}, {"formula": "KAgBr3", "space_group": "Pnma", "share_of_atoms": 0.139, "formation_energy_eV_per_atom": -1.013, "structure_is_from": "Alexandria"}], "energy_above_that_mixture_meV_per_atom": 57}, "structure": {"cell": {"a": 5.227, "b": 7.322, "c": 7.73, "alpha": 78.55, "beta": 84.23, "gamma": 74.64}, "sites": [["K", "1a", 0, 0, 0], ["Ag", "1a", 1.0076, 0.5452, 0.4315], ["Hg", "1a", 0.5042, 0.0489, 0.5102], ["Br", "1a", 0.3224, 0.4998, 0.1089], ["Br", "1a", 0.4175, 0.2179, 0.7659], ["Br", "1a", 0.6606, 0.6177, 0.9027], ["Br", "1a", 0.5613, 0.8441, 0.2797], ["Br", "1a", 1.0278, 0.7539, 0.6628], ["Br", "1a", 0.9437, 0.2353, 0.353]], "relaxed_in": "r²SCAN+rVV10", "before_relaxation": {"source": "a calculated one from the Alexandria database", "space_group": "P1", "cell": {"a": 6.466, "b": 7.731, "c": 7.735, "alpha": 77.13, "beta": 79.06, "gamma": 71.58}, "sites": [["K", "1a", 0, 0, 0], ["Ag", "1a", 0.8518, 0.5148, 0.4481], ["Hg", "1a", 0.4245, 0.1144, 0.4155], ["Br", "1a", 0.1348, 0.5232, 0.1044], ["Br", "1a", 0.2071, 0.285, 0.6655], ["Br", "1a", 0.4213, 0.6384, 0.8828], ["Br", "1a", 0.4926, 0.9341, 0.1651], ["Br", "1a", 0.7252, 0.7732, 0.6423], ["Br", "1a", 0.8042, 0.2475, 0.3231]]}}, "notes_on_the_results": {"notes": ["The crystal's relaxation moved far from the starting structure.", "Through its 4 Br, Ag shares an edge with 1 Hg, and corners with 2 Hg. Through its 5 Br, Hg shares an edge with 1 Ag, and corners with 2 Ag and 2 Hg (Hg–Br–Hg 116°). That count leaves out K.", "Started from a learned potential's guess instead, DFT relaxes the crystal into another form, which isn't clearly lower.", "No moments survive from a start with parallel spins.", "The band gap is indirect, from the zone-boundary point k = (0.5, 0.5, 0.5) to a point near k = (0.19, 0.11, −0.23). The least direct gap lies at a point near k = (0.18, 0.12, −0.22). Here k is in the reciprocal axes of the conventional cell."], "on_the_method": {"known_error": "On compounds with a large volume per atom in our tests, it missed measured formation enthalpies by 0.06 eV per atom and volumes by 1.7% on average. Its competing phases and elements may have used any of our builds. Put on one zero, their energies agreed within 0.13 meV per atom in nine of ten, but about one magnetic run in fifty ended in another state."}}, "run_times": {"relaxation_and_ground_state": ["The learned potential PET-MAD, first guess at the structure, which DFT may not use (9 atoms): 11 s on 4 vCPUs (AMD EPYC).", "r²SCAN+rVV10 single point, 2 runs (9 atoms): 14 s (24 k-points) and 31 s (36 k-points, spin-polarised) on 4 vCPUs (Intel Xeon).", "r²SCAN+rVV10 single point, 3 runs (9 atoms): from 5 s (140 k-points) to 30 s (144 k-points) on 16 vCPUs, summing to 45 s.", "r²SCAN+rVV10 relaxation, 5 runs (9 atoms): from 7 s (24 k-points, 2 steps) to 62 s (36 k-points, 27 steps) on 16 vCPUs (Intel Xeon), summing to 1.9 min.", "r²SCAN+rVV10 single point with band energies, 2 runs (9 atoms, 40 k-points): 12 s (bands at 54 k-points) and 14 s (bands at 156 k-points) on 16 vCPUs (Intel Xeon).", "r²SCAN+rVV10+SOC single point with band energies (9 atoms, 24 k-points, bands at 16 k-points): 8 s on 16 vCPUs (AMD EPYC).", "Together these used 56 vCPU-minutes."]}}